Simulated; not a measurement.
{"formula": "Na3PdRh3S8", "space_group": "R-3m", "property": "electric field gradients and quadrupole couplings", "method": {"name": "r²SCAN", "program": "dft", "known_error": "In our tests on 74 crystals, 83 quadrupole couplings of various elements lay typically 10% from the measured ones, and within 25% four times in five, though small ones can be far off."}, "notes": ["The gradients are for atoms at rest. Vzz is the tensor's principal value of largest size. A coupling is the size of eQVzz/h, for the isotope's tabulated quadrupole moment Q (Stone, IAEA, INDC(NDS)-0833, 2021). A site's number counts its element's sites in the structure's order."], "caution": "Some of these results are doubtful; see the notes after them.", "values": {"sites": {"Na": {"Vzz_1e21_V_per_m2": -0.25, "asymmetry": 0.53, "Vzz_axis": "along c", "isotope": "23Na", "quadrupole_coupling_size_MHz": 0.637, "highest_NQR_line_MHz": 0.333}, "Pd": {"Vzz_1e21_V_per_m2": null}, "Rh": {"Vzz_1e21_V_per_m2": 3.15, "asymmetry": 0.17}, "S1": {"Vzz_1e21_V_per_m2": -3.32, "asymmetry": 0.0, "isotope": "33S", "quadrupole_coupling_size_MHz": 5.56, "highest_NQR_line_MHz": 2.78}, "S2": {"Vzz_1e21_V_per_m2": 4.97, "asymmetry": 0.94, "isotope": "33S", "quadrupole_coupling_size_MHz": 8.34, "highest_NQR_line_MHz": 4.75}}}, "structure": {"cell": {"a": 7.152, "c": 19.127}, "sites": [["Na", "9d", 0.5, 0, 0.5], ["Pd", "3a", 0, 0, 0], ["Rh", "9e", 0.5, 0, 0], ["S", "6c", 0, 0, 0.2698], ["S", "18h", 0.1655, 0.8345, 0.6032]], "relaxed_in": "r²SCAN", "starting_structure": "a calculated one from the Alexandria database"}, "ground_state": {"method": "r²SCAN", "program": "dft", "energy_above_hull_meV_per_atom": 11, "magnetic_order": "none"}, "notes_on_the_results": {"notes": ["In 10²¹ V/m², Vzz comes out as +3.11 (asymmetry 0.00) at Pd. That isn't given as a value, since it's what is left of large parts that cancel, on which our codes have disagreed.", "Where the asymmetry is near 1, Vzz's sign and axis say little.", "The remaining notes are on the crystal's structure and ground state.", "At its size, the gap in r²SCAN is typically 20 to 40% too narrow, by our tests, and can be under half the real one."]}, "run_times": {"this_property": ["r²SCAN single point with electric field gradients (15 atoms, 162 k-points): 17 s on 4 vCPUs (Intel Xeon)."]}}